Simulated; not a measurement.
{"formula": "Ti2MoSi", "space_group": "P4/mmm", "property": "plasma frequency and Fermi velocity", "method": {"name": "r²SCAN", "program": "The DFT code and BoltzTraP2 26.3.1", "known_error": "In our tests on 28 metals, its plasma frequencies missed the measured ones by 13% in the median and were mostly too high, most of all in the magnets Fe and FeSn, at 1.7 and 2.6 times the measured."}, "notes": ["BoltzTraP2 interpolated the bands from 774 irreducible k-points. The sums over the Fermi surface are at 300 K, without spin–orbit coupling. The plasma frequency is Drude's, unscreened. All electrons are taken to have one mean free path λ, which isn't calculated. Correlations that make electrons heavier are left out."], "values": {"plasma_frequency_eV": 3.91, "rms_fermi_velocity_1e5_m_per_s": 4.89, "resistivity_times_mean_free_path_1e-16_ohm_m2": 17.0, "lowest_plasma_frequency_eV": 3.5, "highest_plasma_frequency_eV": 4.63, "resistivity_times_mean_free_path_along_best_axis_1e-16_ohm_m2": 13.6, "resistivity_times_mean_free_path_along_worst_axis_1e-16_ohm_m2": 19.4}, "structure": {"cell": {"a": 4.209, "c": 3.379}, "sites": [["Ti", "2e", 0, 0.5, 0.5], ["Mo", "1a", 0, 0, 0], ["Si", "1c", 0.5, 0.5, 0]], "relaxed_in": "r²SCAN", "starting_structure": "a calculated one from the Alexandria database"}, "ground_state": {"method": "r²SCAN", "program": "dft", "energy_above_hull_meV_per_atom": 57, "magnetic_order": "none"}, "notes_on_the_results": {"notes": ["The plasma frequency is 3.50 eV in the ab plane and 4.63 along c, with a root mean square of 3.91. On their own k-mesh, these sums have 0.37 states per eV and atom at the Fermi level.", "The resistivity times λ is 19.4 × 10⁻¹⁶ Ω m² in the ab plane and 13.6 along c, with a harmonic mean of 17.0."]}, "run_times": {"this_property": ["r²SCAN single point with band energies, 5 runs (4 atoms, 700 k-points): from 10 s (bands at 125 k-points) to 16 s (bands at 774 k-points) on 4 vCPUs (Intel Xeon), summing to 61 s.", "BoltzTraP2, band interpolation and Boltzmann transport, 3 runs (4 atoms): from 6 s (6 bands, 125 irreducible k-points) to 12 s (6 bands, 774 irreducible k-points) on 4 vCPUs (AMD EPYC), summing to 27 s.", "Together these used 5.9 vCPU-minutes."]}}